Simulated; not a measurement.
{"fragment": "Co(CO)4", "formula": "CoC4O4", "face": "Co(0001)", "about": "Part of a network of reactions for the thermal atomic layer deposition of Co on itself. The slab was cut from the crystal at rev-vdW-DF2's lattice (a = 2.478, c = 4.003 Å), and is 6.0 Å thick, with its lowest 50% of atoms held. It's a magnet in rev-vdW-DF2, with up to 1.7 μB on an atom, and the learned potentials that proposed its structures take no spin. In rev-vdW-DF2's tests of this slab with Cl, CO and an adatom, a finer k-mesh than the energies' moved an energy of adsorption by up to 0.02 eV (1.2%), a wider cell (where the site was the same) by 0.01 eV (0.7%), and more held layers by 0.02 eV (0.9%), where the percentages are of those energies' mean size. r²SCAN+rVV10 makes the clean slab a stronger magnet than rev-vdW-DF2 does (1.80 μB an atom against 1.67), and can stand apart on it: counted from CH₄ and H₂, it puts a C atom 0.67 eV higher, against at most 0.13 on the pure metals without spin.", "method": "Plane-wave PAW DFT. rev-vdW-DF2 made the structures and vibrations, from starts that learned potentials proposed, and r²SCAN+rVV10, optB88-vdW and RPBE are single points on those structures. optB88-vdW is close kin to rev-vdW-DF2, so their agreement shows little, and RPBE has no dispersion, so it binds large fragments too weakly. A star marks what is adsorbed. Each fragment is alone in its cell on a clean face, where a film that grows is crowded and rough. Energies are electronic, with no zero-point energy unless they say so. The slab is Co64, with its lowest 32 atoms held, in a cell of 0.85 nm² by 25 Å, with a dipole correction. Its k-mesh is 2×2 shifted for structures and 3×3 shifted for energies, which are extrapolated from a Gaussian smearing of 0.2 eV. Each energy had a search for lower electronic states. rev-vdW-DF2's also tested for a magnet, and the other methods have spin only where it found one. Free molecules and solids were relaxed in rev-vdW-DF2 too, in cells and meshes of their own, and each method has one cutoff for them and the slab. Atoms count as bonded within 1.22 times the sum of their covalent radii plus 0.1 Å, and hollows of different stacking aren't told apart. Wavenumbers are with the slab held still, so by the reduced mass the stretch of a bond to one of its atoms is too low, by up to about half where that atom is much the lighter.", "search": "The learned potential PET-MAD relaxed 112 starts, which were made by bringing the free molecule down onto the face, and as that could put its centre on the slab, 72 more that were docked. It then tried 96 changes to the lowest. Another learned potential relaxed 144 more starts. DFT relaxed 6 of the proposed structures. Its state came from none of those searches' starts, but from a second search or a saddle's descent.", "known_errors": ["Against 9 binding energies of H, O and small molecules on Ru, Rh and Ir, derived from measurements, the mean absolute error was 0.33 eV (29% of the mean size) in rev-vdW-DF2, 0.49 (43%) in r²SCAN+rVV10, 0.33 (29%) in optB88-vdW and 0.29 (25%) in RPBE. In rev-vdW-DF2, all of them were too strong. RPBE's error is mostly that of NH₃ and two alkanes, which it binds too weakly or not at all. In rev-vdW-DF2, 7 differences between them of over 0.2 eV (0.61 on average) were 25% off, and 100% had the right sign. So rev-vdW-DF2 missed our pass mark (0.2 eV and 25%, with differences under 50% off and 85% right in sign). Trends between faces are barely tested. No measured case had a halogen, a precursor or a large ligand, or was on Mo or a compound.", "In all 26 whole reactions that were checked against tabulated enthalpies (of metal halides, carbonyls and RuO₄), all four methods put the way from the gaseous precursor to the film too far uphill, by a mean 1.6 to 1.9 eV a molecule (47% to 57% of the mean size). Their spread doesn't show this error, and how it's shared among the steps is unknown.", "A random 75 early fragments were searched again, about three times as hard and from another seed. In rev-vdW-DF2 that found a state over 0.1 eV lower (3% of a mean formation energy) in 6 of them, by at most 0.8 eV. The larger ones among them had had about 50 to 65 starts on PET-MAD, where later ones have 112."], "first_starts_that_became_something_else_on_PET-MAD": {"Co(CO)3* + CO*": 13}, "adsorption_energy_eV": {"reaction": "Co(CO)4(g) → Co(CO)4*", "unpaired_electrons_in_the_gas": 1, "rev-vdW-DF2": -3.64, "r²SCAN+rVV10": -3.48, "optB88-vdW": -3.37, "RPBE": -1.08, "range": "2.56 eV, 89% of their mean size (0.27 eV without RPBE)", "signs": "agree"}, "formation_energy_eV": {"reaction": "Co(solid) + 4 CH4(g) + 4 H2O(g) → Co(CO)4* + 12 H2(g)", "rev-vdW-DF2": 5.01, "r²SCAN+rVV10": 6.35, "optB88-vdW": 4.85, "RPBE": 7.6, "range": "2.75 eV, 46% of their mean size (1.50 eV without RPBE)", "signs": "agree"}, "desorption": {"about": "Whole, by detailed balance with an ideal gas, assuming that every collision sticks with no barrier, on 15 sites a nm². It may react sooner. The adsorbate's atoms vibrate harmonically on a rigid slab, with imaginary modes and those under 50 cm⁻¹ raised to that, which understates the entropy of what is loosely bound.", "°C": [200, 300, 400], "rev-vdW-DF2_zero_point_change_on_adsorbing_eV": -0.09, "free_energy_of_adsorption_at_10_Pa_eV": {"rev-vdW-DF2": [-2.13, -1.8, -1.48], "r²SCAN+rVV10": [-1.97, -1.64, -1.32], "optB88-vdW": [-1.86, -1.53, -1.21], "RPBE": [0.43, 0.76, 1.08]}, "log10_rate_constant_per_s": {"rev-vdW-DF2": [-18.9, -12.1, -7.4], "r²SCAN+rVV10": [-17.2, -10.7, -6.2], "optB88-vdW": [-16.0, -9.7, -5.3], "RPBE": [8.4, 10.4, 11.8], "range": [27.3, 22.5, 19.2], "range_without_RPBE": [2.9, 2.4, 2.1]}}, "in_rev-vdW-DF2": {"bonded": "Co to 3 Co; C to 3 Co (×4)", "bonds_to_the_slab_Å": {"Co1–Co(s)": [2.37, 2.51, 2.52], "C2–Co(s)": [1.89, 1.91, 1.99], "C4–Co(s)": [1.89, 1.91, 2.0], "C6–Co(s)": [1.91, 1.96, 1.97], "C8–Co(s)": [2.02, 2.02, 2.05]}, "own_bonds_Å": {"Co1–O3": 2.18, "C2–O3": 1.23, "Co1–O5": 2.17, "C4–O5": 1.23, "Co1–O7": 2.09, "C6–O7": 1.23, "Co1–C8": 1.9, "C8–O9": 1.22}, "bader_charge_e": -1.7, "bader_charges_e": {"Co1": 0.82, "C2": 0.43, "O3": -1.06, "C4": 0.43, "O5": -1.06, "C6": 0.43, "O7": -1.06, "C8": 0.42, "O9": -1.04}, "work_function_eV": {"clean": 5.21, "with_it": 5.73}, "d_band_centre_of_the_bonded_atoms_when_clean_eV": -1.39, "moment_of_the_cell_μB": {"clean": 106.89, "with_it": 103.37}, "largest_move_of_a_slab_atom_Å": 0.11, "wavenumbers_cm-1": "109 117 120 140 158 166 169 202 207 211 266 270 277 278 314 337 351 356 368 394 396 401 447 1486 1495 1523 1547", "poses_and_their_eV_above_it_on_the_structures_mesh": [["Co to 3 Co; C to 3 Co (×4)", 0.0], ["Co to 3 Co; C to 3 Co (×2); C to 1 Co (×2)", 0.17], ["Co to 2 Co; C to 3 Co (×3); O to 1 Co (×2)", 0.26], ["Co to 3 Co; C to 3 Co (×4)", 0.28], ["Co to 3 Co; C to 1 Co (×3)", 0.3], ["Co to 3 Co; C to 1 Co (×3)", 0.32]], "structure_Å": "Co1 0.00 0.00 2.01; C2 -2.47 -0.35 1.34; O3 -2.13 -0.06 2.49; C4 2.46 -0.36 1.34; O5 2.12 -0.06 2.49; C6 0.00 2.38 1.35; O7 0.00 2.03 2.53; C8 0.00 -1.83 1.51; O9 0.00 -2.81 2.24; Co(s) -1.22 -1.06 0.09; Co(s) 1.22 -1.06 0.09; Co(s) 0.00 1.11 -0.08; Co(s) -2.50 1.12 0.00; Co(s) -3.73 -1.04 0.11; Co(s) 3.72 -1.04 0.11; Co(s) 2.49 1.12 0.00; Co(s) -1.21 3.25 0.07; Co(s) 1.22 3.25 0.07; Co(s) 0.00 -3.25 0.02"}, "doubts": ["Some of these results are doubtful; see the notes after them."], "notes_on_the_results": {"doubts": ["It has a ligand that touches its Co only by another atom than the usual C, which is 2.58 Å away.", "It has a ligand that touches its Co only by another atom than the usual C, which is 2.58 Å away.", "It has a ligand that touches its Co only by another atom than the usual C, which is 2.47 Å away.", "It changes the cell's moment by -3.5 μB in rev-vdW-DF2, but by -1.5 in r²SCAN+rVV10, so their magnetic states may differ."]}, "run_times": ["a search for a fragment's poses with the learned potential PET-MAD (73 atoms): 1,599 s on 16 vCPUs (AMD EPYC).", "relaxations with a learned potential, and not DFT (73 atoms): 14 s on one shared H100.", "rev-vdW-DF2 relaxation of a slab, 7 runs (64 to 73 atoms): 82 to 740 s each on 16 vCPUs (AMD EPYC, Intel Xeon).", "rev-vdW-DF2 single point on a slab, with a search for lower electronic states, 3 runs (64 to 73 atoms): 125 to 431 s each on 16 vCPUs (AMD EPYC, Intel Xeon).", "r²SCAN+rVV10 single point on a slab, with a search for lower electronic states, 2 runs (64 to 73 atoms): 301 to 351 s each on 16 vCPUs (AMD EPYC).", "optB88-vdW single point on a slab, with a search for lower electronic states, 2 runs (64 to 73 atoms): 136 to 361 s each on 16 vCPUs (AMD EPYC, Intel Xeon).", "RPBE single point on a slab, with a search for lower electronic states, 2 runs (64 to 73 atoms): 103 to 159 s each on 16 vCPUs (AMD EPYC).", "rev-vdW-DF2 force constants of an adsorbate by finite differences in the DFT code, 2 runs (73 atoms): 612 to 1,316 s each on 16 vCPUs (AMD EPYC, Intel Xeon)."]}